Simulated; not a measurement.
{"formula": "MnFe6Ga", "space_group": "P-6m2", "property": "surface energy and work function", "of": {"face": "(0 0 0 1)", "terminations": ["Fe3Ga, with MnFe3 at 2.10 Å beneath it as cut", "MnFe3, with Fe3Ga at 2.10 Å beneath it as cut"]}, "method": {"name": "r²SCAN on a slab", "program": "dft", "known_error": "In our r²SCAN tests on four faces of Fe and Ni, work functions were 0.25 to 1.0 eV too low, and Fe's mean surface energy matched measurement; other magnets' are untested."}, "notes": ["The slab was started in the crystal's magnetic order, and no other was tried at the face.", "The surface stress is rough: in our test on one face of a metal, it went from 0.8 to 1.9 N/m with the mesh and the thickness.", "The moments are sizes, for each element's outermost atoms, however deep those lie. Each is within a sphere whose radius is about 0.4 of its atom's shortest bond, so a change in that bond at the face changes the value by that alone.", "The cut breaks 25.9 Fe–Fe (2.53 Å), 13.0 Fe–Ga (2.61 Å) and 13.0 Mn–Fe (2.62 Å) bonds per nm², for the two new faces together.", "The slab's two sides differ, so its energy and stress are their means, and any pair of numbers is in the order of the terminations.", "The slab is bare and stoichiometric. A learned potential (PET-OMat) chose its cut and starting positions, from which r²SCAN relaxed it, with its middle held. A reconstruction may have been missed, and no other thickness was tried.", "The remaining notes are on the crystal's structure and ground state.", "r²SCAN puts the magnetic metals Cr, Fe and Co too low in energy beside many of their compounds, so one that has been made can seem unstable, most of all where that element is among its competing phases.", "r²SCAN can give a metal moments that are too large, or that the real one lacks, and can choose the wrong order."], "values": {"mean_surface_energy_J_per_m2": 1.97, "work_function_eV": [4.81, 4.68], "mean_tensile_surface_stress_averaged_over_directions_N_per_m": 1.9, "outer_atoms_move_out_from_slab_middle_A": [{"Fe": -0.06, "Ga": 0.18}, {"Mn": 0.36, "Fe": -0.09}], "moment_within_spheres_of_topmost_atoms_μB": [{"Fe": 2.81, "Mn": 3.85}, {"Fe": 2.77, "Mn": 4.2}], "their_moment_within_spheres_in_the_crystal_μB": [{"Fe": 2.49, "Mn": 3.91}, {"Fe": 2.5, "Mn": 3.91}]}, "structure": {"cell": {"a": 5.169, "c": 4.194}, "sites": [["Mn", "1a", 0, 0, 0], ["Fe", "3j", 0.5074, 0.4926, 0], ["Fe", "3k", 0.8249, 0.1751, 0.5], ["Ga", "1d", "1/3", "2/3", 0.5]], "relaxed_in": "r²SCAN", "starting_structure": "a calculated one from the Alexandria database", "slab": {"atoms": 24, "thickness_A": 12.6, "surface_cell": {"a": 5.17, "b": 5.17, "gamma": 120.0}}}, "ground_state": {"method": "r²SCAN", "program": "dft", "energy_above_hull_meV_per_atom": 118, "magnetic_order": "ferrimagnetic"}, "run_times": {"this_property": ["The learned potential PET-OMat, first guess at the structure, which DFT may not use (8 atoms): 9 s on 4 vCPUs (Intel Xeon).", "The learned potential PET-OMat, screening and relaxations of candidate slabs, 3 runs (at most 96 atoms): from 21 s (1 face) to 1.7 min (12 faces) on 16 vCPUs, summing to 3.0 min.", "r²SCAN relaxation in a fixed cell (24 atoms, 63 k-points, spin-polarised, cell with vacuum, 6 steps): 7.2 min on 4 vCPUs (Intel Xeon Platinum 8488C).", "r²SCAN single point (24 atoms, 143 k-points, spin-polarised, cell with vacuum): 46 s on 16 vCPUs (AMD EPYC).", "r²SCAN single point, 2 runs (8 atoms, spin-polarised): 40 s (1,936 k-points) and 4.8 min (2,145 k-points) on 4 vCPUs.", "r²SCAN relaxation in a fixed cell, 3 runs (spin-polarised, cell with vacuum): from 73 s (24 atoms, 49 k-points, 7 steps) to 13 min (64 atoms, 21 k-points, 6 steps) on 16 vCPUs (Intel Xeon), summing to 19 min.", "r²SCAN single point, 5 runs (spin-polarised): from 61 s (24 atoms, 121 k-points, cell with vacuum) to 9.0 min (64 atoms, 55 k-points, cell with vacuum) on 16 vCPUs, summing to 16 min.", "Together these used 11 vCPU-hours.", "These runs were for 4 cuts of its faces together."]}}